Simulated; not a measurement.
{"material": "amorphous BeSiO₃ on GaN", "family": "amorphous insulators on GaN and silicon carbide", "design": {"channel": "GaN", "host": "Si", "guest": "Be", "share": 0.5, "nitrogen": 0}, "what": "one periodic stack of amorphous BeSiO₃ and GaN(0001), with two interfaces", "formula": "Be27Ga120H18N120O90Si27", "method": "Quenched from the melt with the learned potential PET-MAD, and partly relaxed in r²SCAN with the channel's inner planes held. The barriers use this stack's line-up, HSE06 edges for the channel, and dielectric-dependent PBE0 edges for the vibrating glass. The channel is two mirrored halves, whose backs are capped with hydrogen and face each other across a gap.", "check_against_measurements": {"summary": "Barriers for holes were compared with 18 photoemission values from three groups, mostly of simple oxides on GaN. A change of insulator within one group's values was 0.63 eV off, against 1.03 eV for predicting no change, but among the metal oxides alone it was hardly better than predicting no change. Barriers for electrons failed the same check (1.6 eV off, no better than no change), and oxynitrides, the interface's own dipole and the other properties are unchecked.", "properties": {"barrier for holes": {"bar": "missed, with an error in a change of 0.63 eV, where 0.5 was allowed and predicting no change gives 1.03", "least_change_taken_as_resolved": "0.65 eV"}}, "failed": {"barrier for electrons": "an error in a change of 1.63 eV, against a bar of 0.50 and 1.60 for predicting no change"}}, "known_limit": "Against 12 measured cases on GaN and SiC, ten of this method's conduction edges were within about 0.8 eV, as often high as low. MgO's was about 3 eV too low, and that of an oxide of Al and Ti 1.5 eV too high. So a change in the barrier for electrons between insulators was no better than predicting none.", "caveats": ["By our own rule, a cell is partly crystallised if its cations' strongest Bragg peak is over half a perfect crystal's. Glassy ones have 0.15 to 0.4 of it, and some lie between.", "The hybrid's gaps of these glasses can miss those of real films by about 2 eV either way. Silica's is 9.9 eV against a measured 8.9 (Afanas'ev and Stesmans, 2000), and MgO's barriers on GaN are 2.3 eV for holes and 0.1 for electrons, against a measured 1.2 and 2.8 (Supardan and colleagues, 2019)."], "against_photoemission": "This very pair wasn't compared. In the check's SiO₂ on GaN, the barrier for holes is within 0.1 eV of the median of 2 series of measurements (whose values span 1.2 eV). This design may miss by another amount.", "quench_ps": 13.8, "partly_crystallised": false, "strongest_bragg_peak_of_the_cations": 0.141, "barriers_ev": {"electrons": 4.054, "holes": 1.775}, "r2scan_gap_at_one_k_point_ev": 1.722, "largest_force_left_ev_angstrom": 0.049, "structure_from_learned_potential": {"lattice_angstrom": [[9.567, 5.524, 0.0], [-9.567, 5.524, 0.0], [0.0, 0.0, 46.465]], "sites_fractional": [["Ga", 0.0101, 0.4968, 0.6065], ["Ga", 0.1797, 0.8257, 0.6066], ["Ga", 0.0038, 0.0015, 0.6018], ["Ga", 0.172, 0.3475, 0.6031], ["Ga", 0.3428, 0.6701, 0.6061], ["Ga", 0.3326, 0.1671, 0.6021], ["Ga", 0.5024, 0.5014, 0.604], ["Ga", 0.6617, 0.8295, 0.6079], ["Ga", 0.5059, 0.0007, 0.6018], ["Ga", 0.665, 0.3337, 0.602], ["Ga", 0.8421, 0.6667, 0.5966], ["Ga", 0.8361, 0.1722, 0.6024], ["N", 0.1663, 0.6589, 0.5903], ["N", 0.3342, 0.9987, 0.5909], ["N", 0.1694, 0.1753, 0.5902], ["N", 0.3417, 0.5042, 0.5887], ["N", 0.507, 0.8367, 0.589], ["N", 0.5007, 0.335, 0.5892], ["N", 0.6752, 0.6698, 0.5916], ["N", 0.8321, 0.9988, 0.5915], ["N", 0.6681, 0.1693, 0.5888], ["N", 0.8391, 0.4978, 0.5901], ["N", 0.0112, 0.8333, 0.5901], ["N", 0.9988, 0.3325, 0.589], ["Ga", 0.1664, 0.6652, 0.5486], ["Ga", 0.333, 0.9989, 0.5481], ["Ga", 0.1676, 0.1693, 0.5479], ["Ga", 0.3343, 0.501, 0.5477], ["Ga", 0.5006, 0.8327, 0.548], ["Ga", 0.5, 0.3341, 0.5475], ["Ga", 0.6658, 0.6676, 0.5479], ["Ga", 0.8317, 0.9991, 0.5487], ["Ga", 0.6666, 0.1665, 0.5472], ["Ga", 0.8348, 0.498, 0.5474], ["Ga", 0.0036, 0.8346, 0.5473], ["Ga", 1.0, 0.3338, 0.5475], ["N", 0.0, 0.5, 0.5342], ["N", 0.1667, 0.8333, 0.5342], ["N", 0.0, 0.0, 0.5342], ["N", 0.1667, 0.3333, 0.5342], ["N", 0.3333, 0.6667, 0.5342], ["N", 0.3333, 0.1667, 0.5342], ["N", 0.5, 0.5, 0.5342], ["N", 0.6667, 0.8333, 0.5342], ["N", 0.5, 0.0, 0.5342], ["N", 0.6667, 0.3333, 0.5342], ["N", 0.8333, 0.6667, 0.5342], ["N", 0.8333, 0.1667, 0.5342], ["Ga", 0.0, 0.5, 0.4921], ["Ga", 0.1667, 0.8333, 0.4921], ["Ga", 0.0, 0.0, 0.4921], ["Ga", 0.1667, 0.3333, 0.4921], ["Ga", 0.3333, 0.6667, 0.4921], ["Ga", 0.3333, 0.1667, 0.4921], ["Ga", 0.5, 0.5, 0.4921], ["Ga", 0.6667, 0.8333, 0.4921], ["Ga", 0.5, 0.0, 0.4921], ["Ga", 0.6667, 0.3333, 0.4921], ["Ga", 0.8333, 0.6667, 0.4921], ["Ga", 0.8333, 0.1667, 0.4921], ["N", 0.1667, 0.6667, 0.4783], ["N", 0.3333, 1.0, 0.4783], ["N", 0.1667, 0.1667, 0.4783], ["N", 0.3333, 0.5, 0.4783], ["N", 0.5, 0.8333, 0.4783], ["N", 0.5, 0.3333, 0.4783], ["N", 0.6667, 0.6667, 0.4783], ["N", 0.8333, 1.0, 0.4783], ["N", 0.6667, 0.1667, 0.4783], ["N", 0.8333, 0.5, 0.4783], ["N", 0.0, 0.8333, 0.4783], ["N", 1.0, 0.3333, 0.4783], ["Ga", 0.1667, 0.6667, 0.4362], ["Ga", 0.3333, 1.0, 0.4362], ["Ga", 0.1667, 0.1667, 0.4362], ["Ga", 0.3333, 0.5, 0.4362], ["Ga", 0.5, 0.8333, 0.4362], ["Ga", 0.5, 0.3333, 0.4362], ["Ga", 0.6667, 0.6667, 0.4362], ["Ga", 0.8333, 1.0, 0.4362], ["Ga", 0.6667, 0.1667, 0.4362], ["Ga", 0.8333, 0.5, 0.4362], ["Ga", 0.0, 0.8333, 0.4362], ["Ga", 1.0, 0.3333, 0.4362], ["N", 0.0, 0.5, 0.4224], ["N", 0.1667, 0.8333, 0.4224], ["N", 0.0, 0.0, 0.4224], ["N", 0.1667, 0.3333, 0.4224], ["N", 0.3333, 0.6667, 0.4224], ["N", 0.3333, 0.1667, 0.4224], ["N", 0.5, 0.5, 0.4224], ["N", 0.6667, 0.8333, 0.4224], ["N", 0.5, 0.0, 0.4224], ["N", 0.6667, 0.3333, 0.4224], ["N", 0.8333, 0.6667, 0.4224], ["N", 0.8333, 0.1667, 0.4224], ["Ga", 0.0, 0.5, 0.3803], ["Ga", 0.1667, 0.8333, 0.3803], ["Ga", 0.0, 0.0, 0.3803], ["Ga", 0.1667, 0.3333, 0.3803], ["Ga", 0.3333, 0.6667, 0.3803], ["Ga", 0.3333, 0.1667, 0.3803], ["Ga", 0.5, 0.5, 0.3803], ["Ga", 0.6667, 0.8333, 0.3803], ["Ga", 0.5, 0.0, 0.3803], ["Ga", 0.6667, 0.3333, 0.3803], ["Ga", 0.8333, 0.6667, 0.3803], ["Ga", 0.8333, 0.1667, 0.3803], ["N", 0.1667, 0.6667, 0.3665], ["N", 0.3333, 1.0, 0.3665], ["N", 0.1667, 0.1667, 0.3665], ["N", 0.3333, 0.5, 0.3665], ["N", 0.5, 0.8333, 0.3665], ["N", 0.5, 0.3333, 0.3665], ["N", 0.6667, 0.6667, 0.3665], ["N", 0.8333, 1.0, 0.3665], ["N", 0.6667, 0.1667, 0.3665], ["N", 0.8333, 0.5, 0.3665], ["N", 0.0, 0.8333, 0.3665], ["N", 1.0, 0.3333, 0.3665], ["H", 0.3333, 1.0, 0.3445], ["H", 0.1667, 0.1667, 0.3445], ["H", 0.3333, 0.5, 0.3445], ["H", 0.5, 0.8333, 0.3445], ["H", 0.6667, 0.6667, 0.3445], ["H", 0.6667, 0.1667, 0.3445], ["H", 0.8333, 0.5, 0.3445], ["H", 0.0, 0.8333, 0.3445], ["H", 1.0, 0.3333, 0.3445], ["Ga", 0.9946, 0.4964, 0.0028], ["Ga", 0.1654, 0.8328, 0.999], ["Ga", 0.9915, 0.9976, 0.9988], ["Ga", 0.164, 0.3241, 0.0014], ["Ga", 0.3242, 0.6533, 0.9973], ["Ga", 0.3327, 0.1671, 0.9987], ["Ga", 0.5012, 0.5028, 0.0031], ["Ga", 0.6622, 0.8366, 0.999], ["Ga", 0.4982, 0.0, 0.9987], ["Ga", 0.6651, 0.3328, 0.0036], ["Ga", 0.8309, 0.6655, 0.9991], ["Ga", 0.83, 0.1683, 0.9993], ["N", 0.1643, 0.6648, 0.0131], ["N", 0.3298, 0.9996, 0.0127], ["N", 0.1626, 0.1569, 0.0142], ["N", 0.3272, 0.4952, 0.0147], ["N", 0.4887, 0.826, 0.0116], ["N", 0.498, 0.3328, 0.0153], ["N", 0.6677, 0.6723, 0.0136], ["N", 0.8289, 0.0017, 0.0141], ["N", 0.6638, 0.1635, 0.015], ["N", 0.8315, 0.5015, 0.0152], ["N", 0.9987, 0.834, 0.0123], ["N", 0.0009, 0.3317, 0.014], ["Ga", 0.1675, 0.6671, 0.0555], ["Ga", 0.333, 0.0004, 0.0551], ["Ga", 0.1663, 0.1645, 0.0559], ["Ga", 0.332, 0.4999, 0.0562], ["Ga", 0.4982, 0.8322, 0.0547], ["Ga", 0.4992, 0.3326, 0.0566], ["Ga", 0.6677, 0.6684, 0.0557], ["Ga", 0.833, 0.0005, 0.0557], ["Ga", 0.6665, 0.1654, 0.0562], ["Ga", 0.8331, 0.5009, 0.0567], ["Ga", 0.0003, 0.834, 0.055], ["Ga", 0.0, 0.3323, 0.0561], ["N", 0.0, 0.5, 0.0697], ["N", 0.1667, 0.8333, 0.0697], ["N", 0.0, 0.0, 0.0697], ["N", 0.1667, 0.3333, 0.0697], ["N", 0.3333, 0.6667, 0.0697], ["N", 0.3333, 0.1667, 0.0697], ["N", 0.5, 0.5, 0.0697], ["N", 0.6667, 0.8333, 0.0697], ["N", 0.5, 0.0, 0.0697], ["N", 0.6667, 0.3333, 0.0697], ["N", 0.8333, 0.6667, 0.0697], ["N", 0.8333, 0.1667, 0.0697], ["Ga", 0.0, 0.5, 0.1118], ["Ga", 0.1667, 0.8333, 0.1118], ["Ga", 0.0, 0.0, 0.1118], ["Ga", 0.1667, 0.3333, 0.1118], ["Ga", 0.3333, 0.6667, 0.1118], ["Ga", 0.3333, 0.1667, 0.1118], ["Ga", 0.5, 0.5, 0.1118], ["Ga", 0.6667, 0.8333, 0.1118], ["Ga", 0.5, 0.0, 0.1118], ["Ga", 0.6667, 0.3333, 0.1118], ["Ga", 0.8333, 0.6667, 0.1118], ["Ga", 0.8333, 0.1667, 0.1118], ["N", 0.1667, 0.6667, 0.1256], ["N", 0.3333, 1.0, 0.1256], ["N", 0.1667, 0.1667, 0.1256], ["N", 0.3333, 0.5, 0.1256], ["N", 0.5, 0.8333, 0.1256], ["N", 0.5, 0.3333, 0.1256], ["N", 0.6667, 0.6667, 0.1256], ["N", 0.8333, 1.0, 0.1256], ["N", 0.6667, 0.1667, 0.1256], ["N", 0.8333, 0.5, 0.1256], ["N", 0.0, 0.8333, 0.1256], ["N", 1.0, 0.3333, 0.1256], ["Ga", 0.1667, 0.6667, 0.1677], ["Ga", 0.3333, 1.0, 0.1677], ["Ga", 0.1667, 0.1667, 0.1677], ["Ga", 0.3333, 0.5, 0.1677], ["Ga", 0.5, 0.8333, 0.1677], ["Ga", 0.5, 0.3333, 0.1677], ["Ga", 0.6667, 0.6667, 0.1677], ["Ga", 0.8333, 1.0, 0.1677], ["Ga", 0.6667, 0.1667, 0.1677], ["Ga", 0.8333, 0.5, 0.1677], ["Ga", 0.0, 0.8333, 0.1677], ["Ga", 1.0, 0.3333, 0.1677], ["N", 0.0, 0.5, 0.1815], ["N", 0.1667, 0.8333, 0.1815], ["N", 0.0, 0.0, 0.1815], ["N", 0.1667, 0.3333, 0.1815], ["N", 0.3333, 0.6667, 0.1815], ["N", 0.3333, 0.1667, 0.1815], ["N", 0.5, 0.5, 0.1815], ["N", 0.6667, 0.8333, 0.1815], ["N", 0.5, 0.0, 0.1815], ["N", 0.6667, 0.3333, 0.1815], ["N", 0.8333, 0.6667, 0.1815], ["N", 0.8333, 0.1667, 0.1815], ["Ga", 0.0, 0.5, 0.2236], ["Ga", 0.1667, 0.8333, 0.2236], ["Ga", 0.0, 0.0, 0.2236], ["Ga", 0.1667, 0.3333, 0.2236], ["Ga", 0.3333, 0.6667, 0.2236], ["Ga", 0.3333, 0.1667, 0.2236], ["Ga", 0.5, 0.5, 0.2236], ["Ga", 0.6667, 0.8333, 0.2236], ["Ga", 0.5, 0.0, 0.2236], ["Ga", 0.6667, 0.3333, 0.2236], ["Ga", 0.8333, 0.6667, 0.2236], ["Ga", 0.8333, 0.1667, 0.2236], ["N", 0.1667, 0.6667, 0.2374], ["N", 0.3333, 1.0, 0.2374], ["N", 0.1667, 0.1667, 0.2374], ["N", 0.3333, 0.5, 0.2374], ["N", 0.5, 0.8333, 0.2374], ["N", 0.5, 0.3333, 0.2374], ["N", 0.6667, 0.6667, 0.2374], ["N", 0.8333, 1.0, 0.2374], ["N", 0.6667, 0.1667, 0.2374], ["N", 0.8333, 0.5, 0.2374], ["N", 0.0, 0.8333, 0.2374], ["N", 1.0, 0.3333, 0.2374], ["H", 0.3333, 1.0, 0.2593], ["H", 0.1667, 0.1667, 0.2593], ["H", 0.3333, 0.5, 0.2593], ["H", 0.5, 0.8333, 0.2593], ["H", 0.6667, 0.6667, 0.2593], ["H", 0.6667, 0.1667, 0.2593], ["H", 0.8333, 0.5, 0.2593], ["H", 0.0, 0.8333, 0.2593], ["H", 1.0, 0.3333, 0.2593], ["Si", 0.9787, 0.5279, 0.8427], ["O", 0.4034, 0.2451, 0.96], ["O", 0.9776, 0.2893, 0.8893], ["O", 0.1803, 0.0307, 0.684], ["Si", 0.3821, 0.8959, 0.8028], ["Si", 0.0385, 0.6274, 0.6708], ["O", 0.5284, 0.1741, 0.9192], ["O", 0.4378, 0.8017, 0.819], ["Be", 0.2387, 0.2777, 0.8989], ["O", 0.6169, 0.3514, 0.8774], ["Be", 0.1752, 0.8074, 0.8427], ["O", 0.411, 0.6592, 0.8647], ["Be", 0.1185, 0.4065, 0.8775], ["O", 0.0848, 0.1484, 0.9112], ["O", 0.3318, 0.4301, 0.7619], ["O", 0.6381, 0.2135, 0.725], ["O", 0.5257, 0.0428, 0.7993], ["O", 0.6532, 0.975, 0.7591], ["O", 0.9012, 0.8561, 0.6826], ["O", 0.0286, 0.6883, 0.8403], ["Be", 0.535, 0.2638, 0.7178], ["Si", 0.1603, 0.8947, 0.9341], ["Be", 0.473, 0.3394, 0.8758], ["Be", 0.6458, 0.9984, 0.8864], ["Si", 0.6719, 0.0599, 0.7892], ["O", 0.3591, 0.6575, 0.7333], ["O", 0.3535, 0.5365, 0.68], ["O", 0.2676, 0.7929, 0.8695], ["O", 0.9162, 0.4355, 0.8142], ["O", 0.8079, 0.7529, 0.7917], ["O", 0.1747, 0.7885, 0.9586], ["O", 0.4986, 0.0512, 0.9619], ["O", 0.4378, 0.3622, 0.844], ["O", 0.7125, 0.1668, 0.8725], ["O", 0.4967, 0.6777, 0.6326], ["Si", 0.7523, 0.8495, 0.6798], ["O", 0.7677, 0.0428, 0.812], ["O", 0.0189, 0.7882, 0.9174], ["Be", 0.3946, 0.128, 0.9011], ["O", 0.3161, 0.4141, 0.9216], ["Si", 0.2728, 0.3185, 0.8389], ["O", 0.0519, 0.9612, 0.7882], ["O", 0.1728, 0.6086, 0.6789], ["O", 0.0889, 0.2238, 0.7828], ["O", 0.0826, 0.3917, 0.7563], ["O", 0.1153, 0.6423, 0.7429], ["Be", 0.434, 0.5889, 0.7531], ["O", 0.3132, 0.7957, 0.6336], ["O", 0.7311, 0.9378, 0.7051], ["Si", 0.4959, 0.5897, 0.6613], ["O", 0.9585, 0.7638, 0.7463], ["Si", 0.2628, 0.6459, 0.8724], ["O", 0.2936, 0.1799, 0.7746], ["O", 0.8652, 0.1742, 0.7352], ["O", 0.6846, 0.3405, 0.9636], ["O", 0.6672, 0.3379, 0.6423], ["O", 0.3388, 0.8437, 0.7695], ["Si", 0.3557, 0.3609, 0.9514], ["O", 0.1278, 0.5232, 0.8532], ["O", 0.8191, 0.2057, 0.6428], ["Si", 0.0469, 0.9131, 0.6658], ["O", 0.8762, 0.4265, 0.7401], ["Be", 0.7683, 0.3302, 0.8074], ["O", 0.5688, 0.6635, 0.7677], ["O", 0.8444, 0.2259, 0.9616], ["O", 0.0715, 0.7801, 0.6529], ["Si", 0.4193, 0.8825, 0.6602], ["O", 0.7487, 0.2303, 0.779], ["Si", 0.8524, 0.7069, 0.9268], ["Be", 0.1324, 0.6281, 0.9545], ["Be", 0.7656, 0.4547, 0.8935], ["O", 0.8738, 0.4474, 0.8692], ["O", 0.4707, 0.5067, 0.9648], ["Be", 0.3532, 0.6658, 0.6992], ["O", 0.2551, 0.4161, 0.8158], ["O", 0.4765, 0.242, 0.6855], ["O", 0.4431, 0.0831, 0.8677], ["Be", 0.094, 0.1135, 0.9452], ["Si", 0.9236, 0.849, 0.7686], ["O", 0.5048, 0.4596, 0.6454], ["Si", 0.1528, 0.1224, 0.7938], ["Si", 0.6435, 0.6424, 0.7954], ["O", 0.7399, 0.9228, 0.6494], ["O", 0.6664, 0.8863, 0.961], ["O", 0.4562, 0.3221, 0.7329], ["O", 0.1647, 0.2255, 0.73], ["Si", 0.7764, 0.2638, 0.7432], ["O", 0.5985, 0.6904, 0.8254], ["O", 0.9461, 0.4979, 0.6466], ["O", 0.3539, 0.2407, 0.8952], ["Si", 0.2659, 0.6882, 0.7574], ["Be", 0.3805, 0.9328, 0.8863], ["Be", 0.848, 0.3101, 0.8868], ["O", 0.1557, 0.0132, 0.9536], ["O", 0.0453, 0.9999, 0.6387], ["Si", 0.8301, 0.3548, 0.9496], ["Be", 0.2156, 0.5101, 0.6639], ["Be", 0.5243, 0.3226, 0.6547], ["O", 0.3706, 0.177, 0.6409], ["O", 0.1907, 0.2756, 0.9635], ["Be", 0.2747, 0.5294, 0.9291], ["O", 0.1692, 0.4492, 0.6346], ["O", 0.9179, 0.0596, 0.8615], ["Be", 0.8066, 0.3417, 0.6489], ["Be", 0.7131, 0.0513, 0.6503], ["O", 0.4543, 0.7996, 0.683], ["O", 0.1924, 0.1585, 0.8275], ["O", 0.6328, 0.2806, 0.8276], ["O", 0.8789, 0.9493, 0.7502], ["Si", 0.5996, 0.2108, 0.861], ["O", 0.9561, 0.629, 0.698], ["Si", 0.3108, 0.2803, 0.747], ["O", 0.8142, 0.3625, 0.9159], ["O", 0.8416, 0.6737, 0.9608], ["Be", 0.511, 0.0325, 0.929], ["O", 0.8025, 0.8212, 0.9218], ["O", 0.6194, 0.4877, 0.8003], ["O", 0.6359, 0.6844, 0.6797], ["O", 0.2117, 0.3386, 0.8694], ["O", 0.6444, 0.9044, 0.859], ["O", 0.2493, 0.5874, 0.7842], ["O", 0.9773, 0.5008, 0.9612], ["Si", 0.3406, 0.1033, 0.673], ["Be", 0.5304, 0.2126, 0.9505], ["O", 0.8021, 0.0435, 0.9124], ["Si", 0.5264, 0.7658, 0.8414], ["O", 0.9419, 0.0296, 0.9599], ["Be", 0.9939, 0.6717, 0.7298], ["Be", 0.0507, 0.2387, 0.7474], ["Be", 0.5607, 0.3782, 0.8225], ["O", 0.363, 0.9719, 0.6763], ["Si", 0.1988, 0.4163, 0.7828], ["Si", 0.778, 0.9986, 0.7375], ["Si", 0.7977, 0.9418, 0.9399], ["Be", 0.0237, 0.484, 0.7485], ["O", 0.2626, 0.9042, 0.8193], ["O", 0.2866, 0.9636, 0.9108], ["O", 0.558, 0.0011, 0.642], ["O", 0.7666, 0.5783, 0.9066], ["O", 0.2077, 0.552, 0.9017], ["O", 0.5087, 0.9372, 0.9039], ["Be", 0.7891, 0.0063, 0.8425], ["O", 0.2558, 0.5967, 0.9579], ["Si", 0.9495, 0.1286, 0.8924]]}, "structure_after_r2scan": {"lattice_angstrom": [[9.567, 5.524, 0.0], [-9.567, 5.524, 0.0], [0.0, 0.0, 46.465]], "sites_fractional": [["Ga", 0.0074, 0.4968, 0.6065], ["Ga", 0.1766, 0.8246, 0.6073], ["Ga", 0.0021, 0.0011, 0.6019], ["Ga", 0.1719, 0.3487, 0.6032], ["Ga", 0.3382, 0.6656, 0.607], ["Ga", 0.3305, 0.1651, 0.6026], ["Ga", 0.5006, 0.4995, 0.6039], ["Ga", 0.6587, 0.8271, 0.6078], ["Ga", 0.503, 0.9979, 0.6025], ["Ga", 0.6628, 0.3316, 0.6025], ["Ga", 0.8413, 0.6662, 0.5969], ["Ga", 0.8344, 0.1711, 0.6029], ["N", 0.1641, 0.6591, 0.5905], ["N", 0.3324, 0.9973, 0.591], ["N", 0.1685, 0.1753, 0.5904], ["N", 0.3416, 0.5034, 0.5883], ["N", 0.5041, 0.8343, 0.5893], ["N", 0.4988, 0.3328, 0.5894], ["N", 0.6734, 0.668, 0.5915], ["N", 0.8303, 0.9981, 0.5917], ["N", 0.6662, 0.1675, 0.5891], ["N", 0.8364, 0.4962, 0.5902], ["N", 0.0093, 0.8334, 0.59], ["N", 0.9979, 0.3323, 0.5894], ["Ga", 0.1664, 0.6655, 0.5488], ["Ga", 0.3328, 0.9987, 0.5484], ["Ga", 0.1677, 0.1695, 0.5481], ["Ga", 0.3343, 0.5012, 0.5476], ["Ga", 0.5002, 0.8325, 0.5483], ["Ga", 0.4998, 0.3337, 0.5477], ["Ga", 0.6657, 0.6675, 0.548], ["Ga", 0.8315, 0.9992, 0.5488], ["Ga", 0.6662, 0.1662, 0.5475], ["Ga", 0.8344, 0.4978, 0.5476], ["Ga", 0.0035, 0.8347, 0.5475], ["Ga", 0.9998, 0.3337, 0.5478], ["N", 0.0, 0.5, 0.5342], ["N", 0.1667, 0.8333, 0.5342], ["N", 0.0, 0.0, 0.5342], ["N", 0.1667, 0.3333, 0.5342], ["N", 0.3333, 0.6667, 0.5342], ["N", 0.3333, 0.1667, 0.5342], ["N", 0.5, 0.5, 0.5342], ["N", 0.6667, 0.8333, 0.5342], ["N", 0.5, 0.0, 0.5342], ["N", 0.6667, 0.3333, 0.5342], ["N", 0.8333, 0.6667, 0.5342], ["N", 0.8333, 0.1667, 0.5342], ["Ga", 0.0, 0.5, 0.4921], ["Ga", 0.1667, 0.8333, 0.4921], ["Ga", 0.0, 0.0, 0.4921], ["Ga", 0.1667, 0.3333, 0.4921], ["Ga", 0.3333, 0.6667, 0.4921], ["Ga", 0.3333, 0.1667, 0.4921], ["Ga", 0.5, 0.5, 0.4921], ["Ga", 0.6667, 0.8333, 0.4921], ["Ga", 0.5, 0.0, 0.4921], ["Ga", 0.6667, 0.3333, 0.4921], ["Ga", 0.8333, 0.6667, 0.4921], ["Ga", 0.8333, 0.1667, 0.4921], ["N", 0.1667, 0.6667, 0.4783], ["N", 0.3333, 1.0, 0.4783], ["N", 0.1667, 0.1667, 0.4783], ["N", 0.3333, 0.5, 0.4783], ["N", 0.5, 0.8333, 0.4783], ["N", 0.5, 0.3333, 0.4783], ["N", 0.6667, 0.6667, 0.4783], ["N", 0.8333, 1.0, 0.4783], ["N", 0.6667, 0.1667, 0.4783], ["N", 0.8333, 0.5, 0.4783], ["N", 0.0, 0.8333, 0.4783], ["N", 1.0, 0.3333, 0.4783], ["Ga", 0.1667, 0.6667, 0.4362], ["Ga", 0.3333, 1.0, 0.4362], ["Ga", 0.1667, 0.1667, 0.4362], ["Ga", 0.3333, 0.5, 0.4362], ["Ga", 0.5, 0.8333, 0.4362], ["Ga", 0.5, 0.3333, 0.4362], ["Ga", 0.6667, 0.6667, 0.4362], ["Ga", 0.8333, 1.0, 0.4362], ["Ga", 0.6667, 0.1667, 0.4362], ["Ga", 0.8333, 0.5, 0.4362], ["Ga", 0.0, 0.8333, 0.4362], ["Ga", 1.0, 0.3333, 0.4362], ["N", 0.0, 0.5, 0.4224], ["N", 0.1667, 0.8333, 0.4224], ["N", 0.0, 0.0, 0.4224], ["N", 0.1667, 0.3333, 0.4224], ["N", 0.3333, 0.6667, 0.4224], ["N", 0.3333, 0.1667, 0.4224], ["N", 0.5, 0.5, 0.4224], ["N", 0.6667, 0.8333, 0.4224], ["N", 0.5, 0.0, 0.4224], ["N", 0.6667, 0.3333, 0.4224], ["N", 0.8333, 0.6667, 0.4224], ["N", 0.8333, 0.1667, 0.4224], ["Ga", 0.0, 0.5, 0.3803], ["Ga", 0.1667, 0.8333, 0.3803], ["Ga", 0.0, 0.0, 0.3803], ["Ga", 0.1667, 0.3333, 0.3803], ["Ga", 0.3333, 0.6667, 0.3803], ["Ga", 0.3333, 0.1667, 0.3803], ["Ga", 0.5, 0.5, 0.3803], ["Ga", 0.6667, 0.8333, 0.3803], ["Ga", 0.5, 0.0, 0.3803], ["Ga", 0.6667, 0.3333, 0.3803], ["Ga", 0.8333, 0.6667, 0.3803], ["Ga", 0.8333, 0.1667, 0.3803], ["N", 0.1667, 0.6667, 0.3665], ["N", 0.3333, 1.0, 0.3665], ["N", 0.1667, 0.1667, 0.3665], ["N", 0.3333, 0.5, 0.3665], ["N", 0.5, 0.8333, 0.3665], ["N", 0.5, 0.3333, 0.3665], ["N", 0.6667, 0.6667, 0.3665], ["N", 0.8333, 1.0, 0.3665], ["N", 0.6667, 0.1667, 0.3665], ["N", 0.8333, 0.5, 0.3665], ["N", 0.0, 0.8333, 0.3665], ["N", 1.0, 0.3333, 0.3665], ["H", 0.3333, 1.0, 0.3445], ["H", 0.1667, 0.1667, 0.3445], ["H", 0.3333, 0.5, 0.3445], ["H", 0.5, 0.8333, 0.3445], ["H", 0.6667, 0.6667, 0.3445], ["H", 0.6667, 0.1667, 0.3445], ["H", 0.8333, 0.5, 0.3445], ["H", 0.0, 0.8333, 0.3445], ["H", 1.0, 0.3333, 0.3445], ["Ga", 0.9958, 0.4982, 0.0026], ["Ga", 0.1665, 0.8348, 0.999], ["Ga", 0.9929, 0.9995, 0.9988], ["Ga", 0.1657, 0.3267, 0.0015], ["Ga", 0.3259, 0.6556, 0.9974], ["Ga", 0.3325, 0.1678, 0.9981], ["Ga", 0.5024, 0.5044, 0.0032], ["Ga", 0.6638, 0.8389, 0.9991], ["Ga", 0.4998, 0.0024, 0.9986], ["Ga", 0.666, 0.3343, 0.0034], ["Ga", 0.8321, 0.6675, 0.9991], ["Ga", 0.8314, 0.1702, 0.9993], ["N", 0.1654, 0.6668, 0.0131], ["N", 0.3309, 0.0013, 0.0126], ["N", 0.1636, 0.1588, 0.0142], ["N", 0.3285, 0.4973, 0.0148], ["N", 0.4905, 0.8283, 0.0116], ["N", 0.4985, 0.3337, 0.0151], ["N", 0.6691, 0.6741, 0.0136], ["N", 0.8305, 0.0038, 0.0141], ["N", 0.6655, 0.1657, 0.015], ["N", 0.8327, 0.5033, 0.0151], ["N", 1.0, 0.8357, 0.0124], ["N", 0.0024, 0.3338, 0.014], ["Ga", 0.1676, 0.6674, 0.0554], ["Ga", 0.3332, 0.0008, 0.055], ["Ga", 0.1665, 0.1647, 0.0558], ["Ga", 0.332, 0.5002, 0.0562], ["Ga", 0.4983, 0.8325, 0.0546], ["Ga", 0.4992, 0.3327, 0.0564], ["Ga", 0.668, 0.6687, 0.0557], ["Ga", 0.8331, 0.0008, 0.0556], ["Ga", 0.6667, 0.1657, 0.0562], ["Ga", 0.8332, 0.5011, 0.0566], ["Ga", 0.0004, 0.8343, 0.055], ["Ga", 0.0002, 0.3326, 0.056], ["N", 0.0, 0.5, 0.0697], ["N", 0.1667, 0.8333, 0.0697], ["N", 0.0, 0.0, 0.0697], ["N", 0.1667, 0.3333, 0.0697], ["N", 0.3333, 0.6667, 0.0697], ["N", 0.3333, 0.1667, 0.0697], ["N", 0.5, 0.5, 0.0697], ["N", 0.6667, 0.8333, 0.0697], ["N", 0.5, 0.0, 0.0697], ["N", 0.6667, 0.3333, 0.0697], ["N", 0.8333, 0.6667, 0.0697], ["N", 0.8333, 0.1667, 0.0697], ["Ga", 0.0, 0.5, 0.1118], ["Ga", 0.1667, 0.8333, 0.1118], ["Ga", 0.0, 0.0, 0.1118], ["Ga", 0.1667, 0.3333, 0.1118], ["Ga", 0.3333, 0.6667, 0.1118], ["Ga", 0.3333, 0.1667, 0.1118], ["Ga", 0.5, 0.5, 0.1118], ["Ga", 0.6667, 0.8333, 0.1118], ["Ga", 0.5, 0.0, 0.1118], ["Ga", 0.6667, 0.3333, 0.1118], ["Ga", 0.8333, 0.6667, 0.1118], ["Ga", 0.8333, 0.1667, 0.1118], ["N", 0.1667, 0.6667, 0.1256], ["N", 0.3333, 1.0, 0.1256], ["N", 0.1667, 0.1667, 0.1256], ["N", 0.3333, 0.5, 0.1256], ["N", 0.5, 0.8333, 0.1256], ["N", 0.5, 0.3333, 0.1256], ["N", 0.6667, 0.6667, 0.1256], ["N", 0.8333, 1.0, 0.1256], ["N", 0.6667, 0.1667, 0.1256], ["N", 0.8333, 0.5, 0.1256], ["N", 0.0, 0.8333, 0.1256], ["N", 1.0, 0.3333, 0.1256], ["Ga", 0.1667, 0.6667, 0.1677], ["Ga", 0.3333, 1.0, 0.1677], ["Ga", 0.1667, 0.1667, 0.1677], ["Ga", 0.3333, 0.5, 0.1677], ["Ga", 0.5, 0.8333, 0.1677], ["Ga", 0.5, 0.3333, 0.1677], ["Ga", 0.6667, 0.6667, 0.1677], ["Ga", 0.8333, 1.0, 0.1677], ["Ga", 0.6667, 0.1667, 0.1677], ["Ga", 0.8333, 0.5, 0.1677], ["Ga", 0.0, 0.8333, 0.1677], ["Ga", 1.0, 0.3333, 0.1677], ["N", 0.0, 0.5, 0.1815], ["N", 0.1667, 0.8333, 0.1815], ["N", 0.0, 0.0, 0.1815], ["N", 0.1667, 0.3333, 0.1815], ["N", 0.3333, 0.6667, 0.1815], ["N", 0.3333, 0.1667, 0.1815], ["N", 0.5, 0.5, 0.1815], ["N", 0.6667, 0.8333, 0.1815], ["N", 0.5, 0.0, 0.1815], ["N", 0.6667, 0.3333, 0.1815], ["N", 0.8333, 0.6667, 0.1815], ["N", 0.8333, 0.1667, 0.1815], ["Ga", 0.0, 0.5, 0.2236], ["Ga", 0.1667, 0.8333, 0.2236], ["Ga", 0.0, 0.0, 0.2236], ["Ga", 0.1667, 0.3333, 0.2236], ["Ga", 0.3333, 0.6667, 0.2236], ["Ga", 0.3333, 0.1667, 0.2236], ["Ga", 0.5, 0.5, 0.2236], ["Ga", 0.6667, 0.8333, 0.2236], ["Ga", 0.5, 0.0, 0.2236], ["Ga", 0.6667, 0.3333, 0.2236], ["Ga", 0.8333, 0.6667, 0.2236], ["Ga", 0.8333, 0.1667, 0.2236], ["N", 0.1667, 0.6667, 0.2374], ["N", 0.3333, 1.0, 0.2374], ["N", 0.1667, 0.1667, 0.2374], ["N", 0.3333, 0.5, 0.2374], ["N", 0.5, 0.8333, 0.2374], ["N", 0.5, 0.3333, 0.2374], ["N", 0.6667, 0.6667, 0.2374], ["N", 0.8333, 1.0, 0.2374], ["N", 0.6667, 0.1667, 0.2374], ["N", 0.8333, 0.5, 0.2374], ["N", 0.0, 0.8333, 0.2374], ["N", 1.0, 0.3333, 0.2374], ["H", 0.3333, 1.0, 0.2593], ["H", 0.1667, 0.1667, 0.2593], ["H", 0.3333, 0.5, 0.2593], ["H", 0.5, 0.8333, 0.2593], ["H", 0.6667, 0.6667, 0.2593], ["H", 0.6667, 0.1667, 0.2593], ["H", 0.8333, 0.5, 0.2593], ["H", 0.0, 0.8333, 0.2593], ["H", 1.0, 0.3333, 0.2593], ["Si", 0.9838, 0.5328, 0.8423], ["O", 0.4068, 0.2509, 0.9597], ["O", 0.9835, 0.2971, 0.8899], ["O", 0.176, 0.0253, 0.6844], ["Si", 0.3886, 0.9018, 0.8018], ["Si", 0.0365, 0.629, 0.6702], ["O", 0.5322, 0.1801, 0.9194], ["O", 0.4463, 0.8085, 0.8176], ["Be", 0.2439, 0.2845, 0.8989], ["O", 0.6221, 0.3572, 0.8769], ["Be", 0.1808, 0.8132, 0.8419], ["O", 0.4158, 0.6667, 0.8638], ["Be", 0.1234, 0.4137, 0.8776], ["O", 0.0902, 0.1548, 0.9114], ["O", 0.3466, 0.4354, 0.7628], ["O", 0.6446, 0.2077, 0.7229], ["O", 0.5306, 0.0492, 0.7975], ["O", 0.6623, 0.9741, 0.7602], ["O", 0.8986, 0.8509, 0.6817], ["O", 0.035, 0.6933, 0.8393], ["Be", 0.5417, 0.2601, 0.7179], ["Si", 0.1635, 0.9009, 0.9342], ["Be", 0.4791, 0.3473, 0.8759], ["Be", 0.6461, 0.0053, 0.8859], ["Si", 0.679, 0.0679, 0.7887], ["O", 0.3737, 0.6614, 0.7344], ["O", 0.355, 0.5389, 0.6805], ["O", 0.2724, 0.8, 0.8691], ["O", 0.9199, 0.4371, 0.8142], ["O", 0.8217, 0.7601, 0.7924], ["O", 0.1761, 0.7926, 0.9585], ["O", 0.5011, 0.0564, 0.9621], ["O", 0.4446, 0.3712, 0.8441], ["O", 0.7169, 0.1729, 0.8727], ["O", 0.496, 0.6747, 0.6327], ["Si", 0.7503, 0.8458, 0.68], ["O", 0.775, 0.0596, 0.8127], ["O", 0.021, 0.7968, 0.9176], ["Be", 0.3994, 0.135, 0.9011], ["O", 0.3194, 0.4205, 0.9217], ["Si", 0.2795, 0.3273, 0.8393], ["O", 0.0652, 0.9687, 0.789], ["O", 0.1687, 0.6102, 0.6777], ["O", 0.1011, 0.2283, 0.7826], ["O", 0.0975, 0.391, 0.7536], ["O", 0.126, 0.6411, 0.7402], ["Be", 0.4472, 0.5937, 0.7544], ["O", 0.3152, 0.7967, 0.6339], ["O", 0.7307, 0.9278, 0.7066], ["Si", 0.4948, 0.586, 0.661], ["O", 0.9792, 0.7709, 0.7479], ["Si", 0.2681, 0.653, 0.8721], ["O", 0.3116, 0.1903, 0.7779], ["O", 0.8698, 0.169, 0.7343], ["O", 0.6872, 0.3453, 0.9636], ["O", 0.6627, 0.3336, 0.6428], ["O", 0.3414, 0.8453, 0.7687], ["Si", 0.359, 0.367, 0.9513], ["O", 0.1329, 0.529, 0.8532], ["O", 0.8181, 0.2048, 0.6432], ["Si", 0.045, 0.912, 0.6652], ["O", 0.889, 0.4206, 0.7353], ["Be", 0.7725, 0.3348, 0.8066], ["O", 0.5834, 0.6718, 0.7681], ["O", 0.8456, 0.2304, 0.9618], ["O", 0.0697, 0.7806, 0.651], ["Si", 0.4194, 0.8823, 0.6608], ["O", 0.7551, 0.2365, 0.7771], ["Si", 0.8544, 0.7129, 0.9269], ["Be", 0.1354, 0.6326, 0.9544], ["Be", 0.7707, 0.4614, 0.8933], ["O", 0.8807, 0.4552, 0.8692], ["O", 0.4738, 0.512, 0.965], ["Be", 0.3759, 0.6712, 0.7009], ["O", 0.2614, 0.422, 0.8156], ["O", 0.4703, 0.2394, 0.6866], ["O", 0.4477, 0.089, 0.8677], ["Be", 0.0976, 0.1185, 0.9454], ["Si", 0.9385, 0.8549, 0.7694], ["O", 0.5001, 0.4542, 0.6456], ["Si", 0.1652, 0.1288, 0.7953], ["Si", 0.6569, 0.6515, 0.7961], ["O", 0.7376, 0.921, 0.6501], ["O", 0.6698, 0.892, 0.9613], ["O", 0.4789, 0.3257, 0.736], ["O", 0.1882, 0.2237, 0.7311], ["Si", 0.7842, 0.2607, 0.7411], ["O", 0.6096, 0.7015, 0.8254], ["O", 0.9406, 0.4968, 0.6466], ["O", 0.3599, 0.2484, 0.8951], ["Si", 0.2726, 0.6899, 0.757], ["Be", 0.3837, 0.9393, 0.8862], ["Be", 0.8533, 0.3172, 0.8869], ["O", 0.1599, 0.0189, 0.9542], ["O", 0.0456, 0.0036, 0.6389], ["Si", 0.8325, 0.3595, 0.9495], ["Be", 0.2182, 0.5177, 0.664], ["Be", 0.5196, 0.3173, 0.6552], ["O", 0.3684, 0.1727, 0.6415], ["O", 0.1944, 0.2812, 0.9637], ["Be", 0.2805, 0.5375, 0.9291], ["O", 0.18, 0.4631, 0.6337], ["O", 0.9219, 0.0673, 0.8619], ["Be", 0.803, 0.3395, 0.6497], ["Be", 0.7122, 0.0504, 0.651], ["O", 0.4593, 0.803, 0.6835], ["O", 0.1965, 0.1652, 0.8291], ["O", 0.6373, 0.2843, 0.8272], ["O", 0.8916, 0.9522, 0.7504], ["Si", 0.6042, 0.2161, 0.8607], ["O", 0.963, 0.6435, 0.6976], ["Si", 0.3323, 0.2857, 0.7492], ["O", 0.8175, 0.3681, 0.9159], ["O", 0.8438, 0.68, 0.9609], ["Be", 0.5142, 0.0383, 0.9291], ["O", 0.8021, 0.8254, 0.922], ["O", 0.6313, 0.4967, 0.8013], ["O", 0.6345, 0.6799, 0.6795], ["O", 0.2184, 0.348, 0.8696], ["O", 0.6476, 0.913, 0.8587], ["O", 0.25, 0.5872, 0.7837], ["O", 0.9802, 0.5052, 0.9612], ["Si", 0.337, 0.0997, 0.6737], ["Be", 0.5331, 0.2183, 0.9505], ["O", 0.8086, 0.0521, 0.913], ["Si", 0.533, 0.7739, 0.8409], ["O", 0.9452, 0.034, 0.96], ["Be", 0.0102, 0.6819, 0.7293], ["Be", 0.0725, 0.2387, 0.7472], ["Be", 0.5678, 0.385, 0.823], ["O", 0.3614, 0.9696, 0.6772], ["Si", 0.2069, 0.4186, 0.7823], ["Si", 0.7849, 0.9957, 0.7383], ["Si", 0.8007, 0.9478, 0.94], ["Be", 0.0372, 0.4798, 0.7434], ["O", 0.2703, 0.9103, 0.8187], ["O", 0.2893, 0.97, 0.9109], ["O", 0.5578, 0.0018, 0.6425], ["O", 0.7695, 0.5835, 0.9067], ["O", 0.2149, 0.5626, 0.9018], ["O", 0.5112, 0.9427, 0.9041], ["Be", 0.7937, 0.0179, 0.8429], ["O", 0.2589, 0.6019, 0.958], ["Si", 0.9544, 0.1359, 0.8928]]}, "definitions": "The barrier for holes is the channel's valence edge less the insulator's, and that for electrons is the insulator's conduction edge less the channel's. By our own rule, the glass's valence edge passes over one filled level for every 20 anions, which in oxides usually puts it 0.2 to 0.7 eV under the highest, and with nitrogen can put it further. Its conduction edge passes over up to as many empty levels that are spread over fewer than ten atoms.", "run_times": ["r²SCAN and HSE06 on the channel's crystal (4 atoms): 11 s on 16 vCPUs (Intel Xeon).", "melt, quench and vibrations of the glass with PET-MAD, 6 runs (130 atoms): 3,384 to 3,526 s each on 4 vCPUs (AMD EPYC).", "r²SCAN relaxation of the glass in the DFT code, 6 runs (130 atoms): 120 to 765 s each on 16 vCPUs (AMD EPYC, Intel Xeon).", "levels of the glass in the DFT code, once with HSE06 and twice with dielectric-dependent PBE0, 6 runs (130 atoms): 273 to 659 s each on 16 vCPUs (AMD EPYC, Intel Xeon).", "melt and quench of the insulator on the channel with PET-MAD, 10 runs (312 atoms): 750 to 2,808 s each on 16 vCPUs (AMD EPYC, Intel Xeon).", "r²SCAN relaxation of the stack in the DFT code, 10 runs (402 atoms): 304 to 641 s each on 16 vCPUs (AMD EPYC, Intel Xeon)."]}